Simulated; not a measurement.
{"formula": "HfTiS6", "space_group": "Pm", "property": "lattice thermal conductivity", "of": {"temperature_K": 300}, "method": {"name": "the phonons' Boltzmann equation with three-phonon, four-phonon and isotope scattering, and wave-like tunnelling between branches, on forces from r²SCAN+rVV10", "program": "The DFT code, phono3py 4.13 and FourPhonon 1.3, with our own scripts for the force constants", "known_error": "In our test of r²SCAN+rVV10 near 300 K on 14 crystals of layers or chains, and none of molecules, it was typically a factor of 1.4 from the measured value, and mostly too high."}, "notes": ["Hf and Ti are ordered here on sites with like surroundings, over which a real sample may mix them at random. The conductivity is the ordered model's. Scattering by disorder is left out, so the disordered alloy's may be several times lower, above all where it mixes unlike masses.", "The conductivity is a mean over directions, for the perfect lattice as it is at 0 K, whether or not that survives to this temperature.", "The force constants were fitted to the forces in 178 randomly displaced supercells, with Born charges found by perturbation theory with r²SCAN.", "Across weak bonds the value is the least sure: in three layered crystals, other random supercells moved it by 11 to 24%, and the ratio of the best direction to the worst by up to 37%.", "The strongest bonds set the cubic forces' share, which says little of a loosely held atom.", "The carriers' medians are weighted by the heat that each mode carries, and that of the free path needn't be the product of the other two. These medians follow whichever modes still carry the heat, so more scattering can raise them.", "The carriers' speed along a direction is only its part that way, and the figures that name no direction are of the mean.", "Branches are counted from the lowest at each wavevector.", "The phonons' mesh has 1,309 wavevectors, and a listed mode's share of the heat is that of all its equivalent wavevectors together. The modes nearest Γ also stand for the longer waves that the mesh misses, so their shares, and those of the lowest frequencies, depend on the mesh.", "Tunnelling between branches is in the conductivity, and is left out of the shares of the heat and of the medians.", "An element's sites are numbered in the order in which the structure lists them.", "Wavevectors q are in the reciprocal axes of the conventional cell.", "The values leave out spin–orbit coupling."], "caution": "The crystal's structure or ground state is in some doubt; see the notes after the results.", "structure": {"cell": {"a": 5.057, "b": 3.504, "c": 8.9, "beta": 97.42}, "sites": [["Hf", "1a", 0, 0, 0], ["Ti", "1b", 0.4307, 0.5, 0.693], ["S", "1a", 0.1906, 0, 0.5274], ["S", "1a", 0.4762, 0, 0.8937], ["S", "1a", 0.5918, 0, 0.525], ["S", "1b", 0.2493, 0.5, 0.1775], ["S", "1b", 0.8384, 0.5, 0.1812], ["S", "1b", 0.952, 0.5, 0.7899]], "relaxed_in": "r²SCAN+rVV10", "starting_structure": "a calculated one from the Open Quantum Materials Database"}, "values": {"conductivity_W_per_m_K": 8.1, "conductivity_by_axis_W_per_m_K": {"a": 7.9, "b": 15, "c": 1.6}, "principal_conductivities_W_per_m_K": [1.6, 7.9, 15], "isotopically_pure_conductivity_W_per_m_K": 8.2, "conductivity_in_100_nm_grains_W_per_m_K": 5.0, "conductivity_by_axis_within_one_100_nm_grain_W_per_m_K": {"a": 5.1, "b": 9.2, "c": 0.67}, "frequency_below_which_heat_is_carried_in_100_nm_grains_cm-1": {"50%": 75, "90%": 167}, "percent_of_heat_by_the_lowest_three_branches_in_100_nm_grains": 69, "lattice_thermal_diffusivity_mm2_per_s": 4.4, "isochoric_heat_capacity_MJ_per_m3_K": 1.86, "heat_carriers": {"median_free_path_nm": 52, "median_speed_km_per_s": 2.6, "median_lifetime_ps": 17, "percent_of_heat_capacity_that_carries_half_the_heat": 1.4}, "heat_carriers_along_the_best_direction": {"median_speed_km_per_s": 2.6, "median_lifetime_ps": 15, "percent_of_heat_capacity_that_carries_half_the_heat": 1.0}, "heat_carriers_along_the_worst_direction": {"median_speed_km_per_s": 1.8, "median_lifetime_ps": 75, "percent_of_heat_capacity_that_carries_half_the_heat": 0.06}, "frequency_below_which_heat_is_carried_cm-1": {"50%": 52, "90%": 144}, "percent_of_heat_by_frequency_cm-1": {"0 to 20": 11, "20 to 40": 22, "40 to 60": 22, "60 to 80": 16, "80 to 100": 7, "100 to 120": 7, "120 to 140": 5, "140 to 160": 3, "160 to 180": 3, "180 to 200": 1, "over 200": 4}, "percent_of_heat_by_branch": {"1": 23, "2": 28, "3": 30, "4": 2, "5": 2, "6": 3, "7 to 24": 13}, "modes_that_carry_the_most_heat": [{"branch": 3, "at": "q = (0, 1/17, 0)", "equivalent_wavevectors": 2, "frequency_cm-1": 35, "speed_km_per_s": 6.0, "lifetime_ps": 110, "percent_of_heat": 3.8}, {"branch": 3, "at": "q = (0, 1/17, 1/7)", "equivalent_wavevectors": 4, "frequency_cm-1": 38, "speed_km_per_s": 5.6, "lifetime_ps": 60, "percent_of_heat": 3.1}, {"branch": 3, "at": "q = (1/11, 1/17, 0)", "equivalent_wavevectors": 4, "frequency_cm-1": 42, "speed_km_per_s": 5.1, "lifetime_ps": 56, "percent_of_heat": 2.5}, {"branch": 2, "at": "q = (1/11, 0, 0)", "equivalent_wavevectors": 2, "frequency_cm-1": 17, "speed_km_per_s": 2.7, "lifetime_ps": 290, "percent_of_heat": 2.2}, {"branch": 2, "at": "q = (0, 1/17, 0)", "equivalent_wavevectors": 2, "frequency_cm-1": 16, "speed_km_per_s": 2.9, "lifetime_ps": 230, "percent_of_heat": 1.8}, {"branch": 3, "at": "q = (1/11, 1/17, −1/7)", "equivalent_wavevectors": 4, "frequency_cm-1": 43, "speed_km_per_s": 5.0, "lifetime_ps": 41, "percent_of_heat": 1.6}, {"branch": 1, "at": "q = (0, 1/17, 1/7)", "equivalent_wavevectors": 4, "frequency_cm-1": 18, "speed_km_per_s": 2.6, "lifetime_ps": 130, "percent_of_heat": 1.5}, {"branch": 3, "at": "q = (1/11, 1/17, 1/7)", "equivalent_wavevectors": 4, "frequency_cm-1": 45, "speed_km_per_s": 4.8, "lifetime_ps": 43, "percent_of_heat": 1.4}], "heat_capacity_weighted_anharmonic_linewidth_percent_of_frequency": 2.4, "cubic_forces_at_classical_thermal_displacements_percent_of_harmonic": 16, "four_phonon_percent_of_heat_carrying_phonons_scattering": 11, "tunnelling_percent_of_conductivity": 2}, "ground_state": {"method": "r²SCAN+rVV10", "program": "dft", "energy_above_hull_meV_per_atom": 11, "magnetic_order": "none"}, "notes_on_the_results": {"notes": ["The direction of the lowest principal value lies 1° from the normal to a and b.", "The conductivity would be 17% higher without four-phonon scattering, and 4% lower in the relaxation-time approximation.", "Our own correction for the longest sound waves, which phono3py's mesh samples poorly, gives 11% of the conductivity.", "The grains' walls are taken to scatter every phonon. The conductivity in grains includes 0.17 W/(m K) of tunnelling, which was calculated again with the walls' scattering added to the modes' widths. The values by axis within one grain include tunnelling.", "By the fitted force constants, the lowest optical mode at Γ is 75 cm⁻¹, moving the atoms mostly along b, with 100% of its kinetic energy on S (54% on S3 and 46% on S1); and the lowest mode of the waves that double the cell, at q = (0, 0, 1/2), is 20 cm⁻¹, moving the atoms mostly along a, with 45% of its kinetic energy on Hf, 43% on S and 11% on Ti. Under 40 cm⁻¹ the fit can be off by tens of cm⁻¹, and can hide a weak instability. A mode can be low because its atoms are heavy, so these shares needn't show which atom is held most loosely.", "A separate calculation of its harmonic spectrum, by frozen waves, found no imaginary mode at its own wavevectors.", "The remaining notes are on the crystal's structure and ground state.", "At its size, the gap in r²SCAN+rVV10 is typically 20 to 40% too narrow, by our tests, and can be under half the real one."]}, "run_times": {"this_property": ["Drawing of randomly displaced supercells: 1 s on 4 vCPUs (Intel Xeon).", "r²SCAN+rVV10 single point, 120 runs: from 6 s (24 atoms, 20 k-points) to 19 s (40 atoms, 3×3×3 k-mesh) on 16 vCPUs, summing to 20 min.", "r²SCAN+rVV10 single point, 62 runs: from 13 s (24 atoms, 12 k-points) to 25 s (32 atoms, 2×2×2 k-mesh) on 4 vCPUs (AMD EPYC), summing to 18 min.", "r²SCAN DFPT permittivity and Born charges with their ground state (8 atoms, 150 k-points, 702-point k-mesh for the density and further k-points of its own for the field's response): 65 s on 16 vCPUs (AMD EPYC).", "phono3py and FourPhonon, phonon Boltzmann transport with three-phonon scattering and randomly sampled four-phonon processes, after a fit of force constants to given forces (8 atoms, 1,309 three-phonon q-points): 5.1 min on 16 vCPUs (Intel Xeon).", "Together these used 8.2 vCPU-hours."]}}